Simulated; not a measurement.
{"material": "Bi(0001) on NbSi₂(0001) (C40 structure)", "family": "metal films on silicides and a germanide", "design": {"metal": "Bi(0001)", "substrate": "NbSi2(0001)"}, "interface": "Bi(0001) on NbSi₂(0001) (C40 structure)", "metal_structure": "α-arsenic", "model": "A clean film on a clean face, at 0 K. It is strained to a common cell with at least six of its atoms to a layer, and never to a smaller one or a multiple of that, even where the two lattices match, so it usually meets the face at many different sites. The work of adhesion is the work to part them, or twice the metal's surface energy if that is less. The contact angle follows from it by the Young–Dupré equation.", "method": "r²SCAN+rVV10 with PAW at 450 eV, in the DFT code. The learned potential PET-MAD searched for the face's reconstruction and the film's placing, and DFT relaxed the lowest that it found, with the ceramic's lower half held and the film's outer layers rigid. There is no dipole correction. Each material's crystal and surface energy, and an insulator's band edges, were calculated once beforehand, and aren't among this design's timed runs.", "check_against_measurements": {"summary": "No measurement of wetting was found for these crystals, so the values are unchecked. On insulating oxides and halides, the same method's changes were 0.73 J/m² off, against 0.84 for predicting none.", "properties": {}}, "warnings": ["To fit the cell, the film is strained by over 7% in one direction, far more than a thick film would hold. The work to part is that strained film's, while the metal's surface energy, which sets the contact angle and caps the work of adhesion, is the unstrained one.", "There is no spin–orbit coupling, which weakens the bonds of metallic bismuth, and lowers the conduction edge of a compound of lead or bismuth."], "work_of_adhesion_J_per_m2": 0.62, "work_to_part_J_per_m2": 1.2, "work_to_part_before_sides_relax_J_per_m2": 1.4, "work_to_part_by_PET_MAD_J_per_m2": 0.98, "given_back_as_sides_relax_J_per_m2": {"film": 0.16, "ceramic": 0.04}, "contact_angle_degrees": 0, "metal_surface_energy_J_per_m2": 0.31, "ceramic_surface_energy_mean_of_both_faces_J_per_m2": 2.64, "first_layer_above_highest_ceramic_atom_angstrom": 2.69, "first_layer_to_nearest_ceramic_atom": {"Bi–Nb": {"least_angstrom": 2.91, "mean_angstrom": 2.97, "film_atoms": 8, "film_atoms_near_the_least": 8, "near_means_within_angstrom": 0.35}, "Bi–Si": {"least_angstrom": 2.71, "mean_angstrom": 3.45, "film_atoms": 8, "film_atoms_near_the_least": 1, "near_means_within_angstrom": 0.35}}, "in_the_top_angstrom_of_a_cell_of_the_bare_face": "2 Si and 1 Nb", "area_angstrom2": 138.7, "film_principal_strains": [0.0691, -0.0836], "angle_as_laid_between_film_shortest_in_plane_bond_and_face_shortest_repeat_degrees": 0.0, "k_mesh": [5, 1, 1], "crystals": ["NbSi₂ is indexed in P6222, with a = 4.783 Å, c = 6.579 Å, as DFT relaxed it. It started from the Crystallography Open Database's entry 1532204, which PET-MAD relaxed first.", "Bi is indexed in R-3m, with a = 4.521 Å, c = 12.034 Å, as DFT relaxed it. It started from the Crystallography Open Database's entry 9009658, which PET-MAD relaxed first."], "structure_relaxed_by_PET_MAD": {"cell_angstrom": [[4.783, 0.0, 0.0], [2.392, 28.998, 0.0], [0.0, 0.0, 34.806]], "elements": ["Nb", "Nb", "Nb", "Nb", "Nb", "Nb", "Nb", "Si", "Si", "Si", "Si", "Si", "Si", "Si", "Si", "Si", "Si", "Si", "Si", "Si", "Si", "Nb", "Nb", "Nb", "Nb", "Nb", "Nb", "Nb", "Si", "Si", "Si", "Si", "Si", "Si", "Si", "Si", "Si", "Si", "Si", "Si", "Si", "Si", "Nb", "Nb", "Nb", "Nb", "Nb", "Nb", "Nb", "Si", "Si", "Si", "Si", "Si", "Si", "Si", "Si", "Si", "Si", "Si", "Si", "Si", "Si", "Nb", "Nb", "Nb", "Nb", "Nb", "Nb", "Nb", "Si", "Si", "Si", "Si", "Si", "Si", "Si", "Si", "Si", "Si", "Si", "Si", "Si", "Si", "Nb", "Nb", "Nb", "Nb", "Nb", "Nb", "Nb", "Si", "Si", "Si", "Si", "Si", "Si", "Si", "Si", "Si", "Si", "Si", "Si", "Si", "Si", "Nb", "Nb", "Nb", "Nb", "Nb", "Nb", "Nb", "Si", "Si", "Si", "Si", "Si", "Si", "Si", "Si", "Si", "Si", "Si", "Si", "Si", "Si", "Bi", "Bi", "Bi", "Bi", "Bi", "Bi", "Bi", "Bi", "Bi", "Bi", "Bi", "Bi", "Bi", "Bi", "Bi", "Bi", "Bi", "Bi", "Bi", "Bi", "Bi", "Bi", "Bi", "Bi", "Bi", "Bi", "Bi", "Bi", "Bi", "Bi", "Bi", "Bi", "Bi", "Bi", "Bi", "Bi", "Bi", "Bi", "Bi", "Bi", "Bi", "Bi", "Bi", "Bi", "Bi", "Bi", "Bi", "Bi"], "positions_angstrom": [[1.197, 2.074, 5.577], [3.588, 6.216, 5.577], [1.197, 10.359, 5.577], [3.588, 14.501, 5.577], [5.98, 18.644, 5.577], [3.588, 22.786, 5.577], [5.98, 26.929, 5.577], [3.56, 0.678, 5.501], [1.168, 4.82, 5.501], [3.56, 8.963, 5.501], [1.168, 13.105, 5.501], [3.56, 17.248, 5.501], [5.952, 21.39, 5.501], [3.56, 25.533, 5.501], [3.618, 3.471, 5.5], [1.226, 7.613, 5.5], [3.618, 11.756, 5.5], [6.009, 15.898, 5.5], [3.618, 20.041, 5.5], [6.009, 24.183, 5.5], [3.618, 28.326, 5.5], [3.588, 2.073, 7.74], [1.196, 6.215, 7.74], [3.588, 10.358, 7.74], [5.979, 14.5, 7.74], [3.588, 18.643, 7.74], [5.979, 22.786, 7.74], [3.588, 26.928, 7.74], [1.266, 3.479, 7.698], [3.658, 7.622, 7.698], [1.266, 11.764, 7.698], [3.658, 15.907, 7.698], [6.05, 20.049, 7.698], [3.658, 24.192, 7.698], [6.05, 28.334, 7.698], [1.125, 0.667, 7.698], [3.516, 4.809, 7.698], [1.125, 8.952, 7.698], [3.516, 13.094, 7.698], [5.908, 17.237, 7.698], [3.516, 21.379, 7.698], [5.908, 25.522, 7.698], [2.392, 0.0, 9.91], [4.783, 4.143, 9.91], [2.392, 8.285, 9.91], [4.783, 12.428, 9.91], [2.392, 16.57, 9.91], [4.783, 20.713, 9.91], [2.392, 24.855, 9.91], [4.783, 1.315, 9.91], [2.392, 5.458, 9.91], [4.783, 9.6, 9.91], [2.392, 13.743, 9.91], [4.783, 17.885, 9.91], [2.392, 22.028, 9.91], [4.783, 26.17, 9.91], [2.392, 2.828, 9.91], [4.783, 6.97, 9.91], [2.392, 11.113, 9.91], [4.783, 15.255, 9.91], [2.392, 19.398, 9.91], [4.783, 23.54, 9.91], [2.392, 27.683, 9.91], [1.194, 2.069, 12.118], [3.584, 6.213, 12.116], [1.192, 10.357, 12.113], [3.589, 14.502, 12.105], [5.982, 18.642, 12.102], [3.589, 22.78, 12.103], [5.978, 26.922, 12.108], [3.639, 0.648, 12.111], [1.249, 4.794, 12.117], [3.637, 8.948, 12.1], [1.25, 13.085, 12.102], [3.644, 17.225, 12.098], [6.035, 21.362, 12.099], [3.642, 25.502, 12.102], [3.533, 3.481, 12.106], [1.137, 7.629, 12.112], [3.533, 11.78, 12.1], [5.928, 15.92, 12.096], [3.536, 20.058, 12.094], [5.927, 24.196, 12.095], [3.533, 28.34, 12.1], [3.586, 2.057, 14.289], [1.191, 6.212, 14.303], [3.587, 10.372, 14.276], [1.21, 14.511, 14.263], [3.602, 18.645, 14.258], [5.989, 22.776, 14.258], [3.59, 26.913, 14.266], [1.257, 3.476, 14.339], [3.6, 7.663, 14.283], [1.251, 11.788, 14.31], [3.651, 15.924, 14.307], [6.04, 20.055, 14.31], [3.644, 24.186, 14.312], [6.03, 28.323, 14.32], [1.149, 0.639, 14.316], [3.557, 4.773, 14.305], [1.129, 8.952, 14.326], [3.553, 13.1, 14.312], [5.95, 17.234, 14.307], [3.556, 21.363, 14.307], [5.941, 25.495, 14.306], [2.382, -0.045, 16.474], [4.806, 4.151, 16.511], [2.355, 8.284, 16.491], [4.807, 12.466, 16.467], [2.42, 16.596, 16.465], [4.801, 20.708, 16.471], [2.395, 24.824, 16.468], [4.818, 1.293, 16.5], [2.482, 5.442, 16.492], [4.833, 9.72, 16.504], [2.476, 13.852, 16.485], [4.857, 17.96, 16.482], [2.45, 22.063, 16.483], [4.825, 26.168, 16.482], [2.346, 2.716, 16.534], [4.642, 6.981, 16.431], [2.371, 11.138, 16.499], [4.777, 15.259, 16.498], [2.377, 19.362, 16.501], [4.751, 23.466, 16.503], [2.336, 27.572, 16.507], [10.029, 38.311, 19.25], [8.256, 35.284, 18.772], [11.638, 32.161, 19.271], [9.4, 28.435, 19.331], [7.13, 24.604, 19.367], [9.633, 20.72, 19.379], [7.341, 16.836, 19.362], [7.453, 42.02, 19.318], [7.628, 39.415, 20.902], [10.904, 36.09, 21.272], [9.4, 33.287, 21.068], [7.001, 29.592, 20.916], [9.498, 25.834, 20.912], [7.214, 21.967, 20.912], [9.704, 18.07, 20.9], [9.812, 43.199, 20.887], [10.902, 40.751, 23.682], [8.809, 37.126, 23.682], [11.5, 33.502, 23.682], [9.407, 29.877, 23.682], [7.314, 26.252, 23.682], [10.005, 22.628, 23.682], [7.912, 19.003, 23.682], [5.82, 15.378, 23.682], [11.101, 38.335, 25.295], [9.009, 34.71, 25.295], [11.699, 31.085, 25.295], [9.607, 27.46, 25.295], [7.514, 23.836, 25.295], [10.204, 20.211, 25.295], [8.112, 16.586, 25.295], [8.411, 41.959, 25.295], [8.61, 39.543, 27.693], [11.301, 35.918, 27.693], [9.208, 32.293, 27.693], [7.115, 28.669, 27.693], [9.806, 25.044, 27.693], [7.713, 21.419, 27.693], [10.404, 17.794, 27.693], [10.703, 43.168, 27.693], [10.902, 40.751, 29.306], [8.809, 37.126, 29.306], [11.5, 33.502, 29.306], [9.407, 29.877, 29.306], [7.314, 26.252, 29.306], [10.005, 22.628, 29.306], [7.912, 19.003, 29.306], [5.82, 15.378, 29.306]]}, "structure_relaxed_by_DFT": {"cell_angstrom": [[4.783, 0.0, 0.0], [2.392, 28.998, 0.0], [0.0, 0.0, 34.806]], "elements": ["Nb", "Nb", "Nb", "Nb", "Nb", "Nb", "Nb", "Si", "Si", "Si", "Si", "Si", "Si", "Si", "Si", "Si", "Si", "Si", "Si", "Si", "Si", "Nb", "Nb", "Nb", "Nb", "Nb", "Nb", "Nb", "Si", "Si", "Si", "Si", "Si", "Si", "Si", "Si", "Si", "Si", "Si", "Si", "Si", "Si", "Nb", "Nb", "Nb", "Nb", "Nb", "Nb", "Nb", "Si", "Si", "Si", "Si", "Si", "Si", "Si", "Si", "Si", "Si", "Si", "Si", "Si", "Si", "Nb", "Nb", "Nb", "Nb", "Nb", "Nb", "Nb", "Si", "Si", "Si", "Si", "Si", "Si", "Si", "Si", "Si", "Si", "Si", "Si", "Si", "Si", "Nb", "Nb", "Nb", "Nb", "Nb", "Nb", "Nb", "Si", "Si", "Si", "Si", "Si", "Si", "Si", "Si", "Si", "Si", "Si", "Si", "Si", "Si", "Nb", "Nb", "Nb", "Nb", "Nb", "Nb", "Nb", "Si", "Si", "Si", "Si", "Si", "Si", "Si", "Si", "Si", "Si", "Si", "Si", "Si", "Si", "Bi", "Bi", "Bi", "Bi", "Bi", "Bi", "Bi", "Bi", "Bi", "Bi", "Bi", "Bi", "Bi", "Bi", "Bi", "Bi", "Bi", "Bi", "Bi", "Bi", "Bi", "Bi", "Bi", "Bi", "Bi", "Bi", "Bi", "Bi", "Bi", "Bi", "Bi", "Bi", "Bi", "Bi", "Bi", "Bi", "Bi", "Bi", "Bi", "Bi", "Bi", "Bi", "Bi", "Bi", "Bi", "Bi", "Bi", "Bi"], "positions_angstrom": [[1.197, 2.074, 5.577], [3.588, 6.216, 5.577], [1.197, 10.359, 5.577], [3.588, 14.501, 5.577], [5.98, 18.644, 5.577], [3.588, 22.786, 5.577], [5.98, 26.929, 5.577], [3.56, 0.678, 5.501], [1.168, 4.82, 5.501], [3.56, 8.963, 5.501], [1.168, 13.105, 5.501], [3.56, 17.248, 5.501], [5.952, 21.39, 5.501], [3.56, 25.533, 5.501], [3.618, 3.471, 5.5], [1.226, 7.613, 5.5], [3.618, 11.756, 5.5], [6.009, 15.898, 5.5], [3.618, 20.041, 5.5], [6.009, 24.183, 5.5], [3.618, 28.326, 5.5], [3.588, 2.073, 7.74], [1.196, 6.215, 7.74], [3.588, 10.358, 7.74], [5.979, 14.5, 7.74], [3.588, 18.643, 7.74], [5.979, 22.786, 7.74], [3.588, 26.928, 7.74], [1.266, 3.479, 7.698], [3.658, 7.622, 7.698], [1.266, 11.764, 7.698], [3.658, 15.907, 7.698], [6.05, 20.049, 7.698], [3.658, 24.192, 7.698], [6.05, 28.334, 7.698], [1.125, 0.667, 7.698], [3.516, 4.809, 7.698], [1.125, 8.952, 7.698], [3.516, 13.094, 7.698], [5.908, 17.237, 7.698], [3.516, 21.379, 7.698], [5.908, 25.522, 7.698], [2.392, 0.0, 9.91], [4.783, 4.143, 9.91], [2.392, 8.285, 9.91], [4.783, 12.428, 9.91], [2.392, 16.57, 9.91], [4.783, 20.713, 9.91], [2.392, 24.855, 9.91], [4.783, 1.315, 9.91], [2.392, 5.458, 9.91], [4.783, 9.6, 9.91], [2.392, 13.743, 9.91], [4.783, 17.885, 9.91], [2.392, 22.028, 9.91], [4.783, 26.17, 9.91], [2.392, 2.828, 9.91], [4.783, 6.97, 9.91], [2.392, 11.113, 9.91], [4.783, 15.255, 9.91], [2.392, 19.398, 9.91], [4.783, 23.54, 9.91], [2.392, 27.683, 9.91], [1.189, 2.063, 12.115], [3.586, 6.209, 12.118], [1.196, 10.358, 12.111], [3.59, 14.503, 12.107], [5.983, 18.641, 12.106], [3.591, 22.778, 12.109], [5.978, 26.918, 12.112], [3.642, 0.641, 12.106], [1.246, 4.794, 12.123], [3.642, 8.944, 12.095], [1.253, 13.083, 12.102], [3.646, 17.224, 12.095], [6.04, 21.361, 12.097], [3.646, 25.501, 12.103], [3.53, 3.472, 12.104], [1.139, 7.628, 12.12], [3.531, 11.783, 12.096], [5.926, 15.918, 12.098], [3.537, 20.056, 12.095], [5.928, 24.193, 12.098], [3.531, 28.335, 12.107], [3.573, 2.054, 14.286], [1.172, 6.205, 14.329], [3.58, 10.364, 14.263], [1.202, 14.501, 14.273], [3.603, 18.639, 14.262], [6.0, 22.776, 14.268], [3.595, 26.915, 14.284], [1.251, 3.473, 14.345], [3.579, 7.668, 14.293], [1.252, 11.791, 14.316], [3.642, 15.937, 14.312], [6.047, 20.068, 14.317], [3.655, 24.2, 14.319], [6.03, 28.334, 14.326], [1.138, 0.627, 14.32], [3.545, 4.753, 14.302], [1.113, 8.945, 14.335], [3.545, 13.077, 14.313], [5.941, 17.209, 14.313], [3.562, 21.34, 14.313], [5.948, 25.475, 14.312], [2.349, -0.08, 16.473], [4.776, 4.113, 16.497], [2.351, 8.312, 16.499], [4.837, 12.49, 16.468], [2.418, 16.595, 16.483], [4.812, 20.696, 16.49], [2.398, 24.795, 16.482], [4.75, 1.307, 16.522], [2.491, 5.427, 16.497], [4.784, 9.765, 16.515], [2.489, 13.869, 16.49], [4.842, 17.982, 16.493], [2.44, 22.062, 16.493], [4.825, 26.151, 16.5], [2.333, 2.637, 16.554], [4.612, 6.965, 16.44], [2.454, 11.123, 16.535], [4.789, 15.259, 16.516], [2.414, 19.324, 16.524], [4.759, 23.408, 16.524], [2.31, 27.525, 16.522], [10.076, 38.297, 19.247], [8.26, 35.214, 18.719], [11.675, 31.966, 19.223], [9.346, 28.181, 19.326], [7.159, 24.385, 19.378], [9.725, 20.587, 19.395], [7.466, 16.802, 19.37], [7.576, 42.057, 19.302], [7.658, 39.421, 20.854], [10.902, 35.98, 21.146], [9.402, 33.124, 20.984], [6.968, 29.396, 20.879], [9.533, 25.595, 20.912], [7.3, 21.772, 20.933], [9.82, 17.95, 20.922], [9.924, 43.149, 20.882], [10.896, 40.818, 23.453], [8.803, 37.193, 23.453], [11.494, 33.568, 23.453], [9.401, 29.944, 23.453], [7.308, 26.319, 23.453], [9.999, 22.694, 23.453], [7.906, 19.07, 23.453], [5.814, 15.445, 23.453], [11.095, 38.401, 25.066], [9.002, 34.777, 25.066], [11.693, 31.152, 25.066], [9.6, 27.527, 25.066], [7.508, 23.902, 25.066], [10.198, 20.278, 25.066], [8.106, 16.653, 25.066], [8.404, 42.026, 25.066], [8.604, 39.61, 27.464], [11.294, 35.985, 27.464], [9.202, 32.36, 27.464], [7.109, 28.736, 27.464], [9.8, 25.111, 27.464], [7.707, 21.486, 27.464], [10.398, 17.861, 27.464], [10.697, 43.234, 27.464], [10.896, 40.818, 29.077], [8.803, 37.193, 29.077], [11.494, 33.568, 29.077], [9.401, 29.944, 29.077], [7.308, 26.319, 29.077], [9.999, 22.694, 29.077], [7.906, 19.07, 29.077], [5.814, 15.445, 29.077]]}, "work_of_adhesion_is_capped": "The calculated work to part is larger than the metal's own work of cohesion, so the work of adhesion is the latter. The work to part is the interface's, and a margin of under about 0.1 J/m² doesn't settle which would break first.", "run_times": ["search of a film's placings with PET-MAD (174 atoms): 126 s on 16 vCPUs (Intel Xeon).", "r²SCAN+rVV10 relaxation of a slab, 5 runs (48 to 174 atoms): 98 to 1,070 s each on 16 vCPUs (AMD EPYC, Intel Xeon)."]}